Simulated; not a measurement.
{"material": "amorphous Hf₅₉La₂₄Al₁₇ oxide", "family": "amorphous high-κ oxides", "design": {"base": "Hf", "second": "Al", "second_percent": 17, "third": "La", "third_percent": 24, "fourth": null, "fourth_percent": 0, "nitrogen": 0}, "nominal_atomic_percent": {"Al": 6.08, "Hf": 21.11, "La": 8.59, "O": 64.22}, "method": "One cell of this glass, which learned potentials quenched from the melt and DFT then relaxed. One cell's values scatter about the glass's. Springs kept the hot anions from pairing. So fast a quench leaves more disorder than a real glass has, and the composition may really crystallise or unmix. VASP then calculated the cells in r²SCAN+rVV10 at one k-point, without spin. A cell counts as relaxed if no force is over 0.15 eV/Å. A learned potential proposes how the ions follow a strain or a field, and directions in which it slides are pinned. That can leave one cell's modulus a fifth too high. The moduli are Voigt's averages, an upper bound. Neighbours are counted within 1.32 times the cation's usual distance to its three nearest anions, and their means are over the cations. The mean bond length averages each kind of bond's median. The formation energy is from the elements' crystals and molecules, whose runs had their own cutoff and k-meshes, with no correction. The electrons' responses are plain r²SCAN's. The spectrum is of independent electrons on a finer mesh, with the empty bands raised by HSE06's shift. Tauc's line is fitted where α is 30,000 to 200,000 per cm, and no gap is given where it ends well below the cells' lowest transitions. The index is at 633 nm, from ε∞ in a finite field, with that spectrum's dispersion.", "check_against_measurements": {"summary": "Against measurements on dense films and bulk glasses of oxides and oxynitrides, this method's mean error, and its root-mean-square error in a change, were: density 1% low and 5% (45 cases); Young's modulus 18% low and 21% (29 cases); index 1% high and 3% (34 cases); dielectric constant κ 3% low and 37% (76 cases); Tauc gap 13% low and 23% (31 cases, and 1 with no value). Over amorphous materials of all sorts, they were 1% high and 2% for 50 bond lengths, and 1% high and 13% for 53 coordination numbers. No formation energy or thermal conductivity was compared.", "properties": {"density": {"bar": "met", "least_change_taken_as_resolved": "12%"}, "Young's modulus": {"bar": "missed, with an error in a change of 21% (23% among films), against a bar of 11% and 64% for predicting no change", "least_change_taken_as_resolved": "26%"}, "refractive index": {"bar": "missed, with an error in a change of 4.1% among films, against a bar of 3.5% and 19% for predicting no change", "least_change_taken_as_resolved": "7%"}, "dielectric constant κ": {"bar": "missed, with an error in a change of 37% (45% among films), against a bar of 15% and 90% for predicting no change", "least_change_taken_as_resolved": "57%"}, "Tauc gap": {"bar": "missed, with an error in a change of 23%, against a bar of 9% and 39% for predicting no change", "least_change_taken_as_resolved": "26%"}, "mean bond length": {"bar": "missed, with an error in a change of 2.7% among films, against a bar of 2% and 22% for predicting no change", "least_change_taken_as_resolved": "4%"}, "mean coordination number": {"bar": "missed, with an error in a change of 13% (15% among films), against a bar of 10% and 69% for predicting no change", "least_change_taken_as_resolved": "17%"}}}, "atoms_in_the_cell": {"Al": 6, "Hf": 21, "La": 10, "O": 66}, "density_g_per_cm3": 7.884, "youngs_modulus_gpa": 141.081, "mean_coordination": 6.351, "mean_bond_length_angstrom": 2.2, "formation_energy_ev_per_atom": -3.696, "static_dielectric_constant": 20.443, "refractive_index": 2.046, "tauc_gap_ev": 5.489, "bulk_modulus_gpa": 123.665, "shear_modulus_gpa": 53.854, "electronic_dielectric_constant": 4.074, "hse06_gap_between_levels_at_gamma_ev": 5.257, "failures": [], "structure_from_the_learned_potential": {"cubic_cell_side_angstrom": 11.047, "positions_angstrom": {"Al": [[4.4, 3.691, 1.464], [0.817, 7.966, 5.412], [3.985, 7.384, 8.119], [5.67, 5.858, 5.643], [9.46, 4.72, 7.324], [3.444, 10.32, 7.295]], "Hf": [[5.919, 6.645, 0.242], [6.183, 3.456, 4.34], [2.885, 5.718, 3.646], [8.417, 2.015, 8.562], [7.626, 10.936, 0.654], [4.462, 2.541, 7.09], [10.611, 4.936, 10.182], [5.209, 1.417, 10.203], [3.083, 9.443, 3.886], [3.698, 9.235, 10.687], [7.957, 9.477, 8.982], [4.995, 1.046, 3.015], [2.161, 2.127, 4.56], [8.327, 7.752, 6.293], [8.873, 7.447, 0.707], [0.794, 3.938, 1.914], [0.564, 7.703, 8.717], [2.199, 0.595, 1.394], [9.659, 2.668, 4.94], [1.638, 1.804, 8.753], [10.367, 1.038, 0.037]], "La": [[3.174, 4.814, 10.043], [9.797, 10.198, 3.201], [1.654, 4.842, 6.8], [9.63, 5.84, 3.712], [10.681, 10.796, 6.906], [6.864, 10.899, 5.851], [8.058, 3.575, 1.203], [6.276, 8.173, 3.219], [6.435, 4.949, 8.521], [1.146, 7.734, 1.361]], "O": [[2.725, 9.635, 1.56], [10.546, 1.333, 8.849], [7.907, 9.328, 1.778], [9.528, 5.458, 0.931], [1.214, 5.29, 0.227], [9.228, 10.379, 10.436], [8.707, 2.954, 6.758], [2.827, 4.271, 2.121], [3.936, 9.117, 8.56], [5.129, 8.457, 0.75], [3.377, 9.426, 5.795], [7.09, 6.678, 4.969], [4.987, 6.774, 6.876], [9.157, 0.663, 5.009], [10.14, 7.506, 5.329], [4.734, 0.481, 7.003], [7.552, 7.941, 10.268], [3.517, 7.606, 3.172], [10.482, 7.21, 10.435], [2.068, 4.074, 4.593], [6.533, 10.767, 9.912], [8.248, 1.839, 10.576], [8.363, 0.171, 7.737], [3.648, 1.967, 8.99], [5.84, 3.347, 2.396], [3.725, 0.117, 10.78], [8.189, 5.941, 7.239], [1.035, 9.165, 4.104], [6.0, 0.881, 1.204], [4.584, 5.5, 1.034], [4.026, 4.344, 7.959], [1.857, 8.419, 10.25], [0.278, 10.805, 1.339], [6.624, 1.492, 4.17], [9.581, 8.661, 7.984], [10.807, 5.862, 8.215], [10.415, 4.514, 5.826], [1.94, 6.637, 5.256], [7.103, 5.113, 10.66], [10.309, 3.64, 3.187], [0.89, 5.853, 2.831], [8.069, 3.912, 4.078], [7.338, 6.653, 1.82], [4.79, 6.666, 9.563], [9.015, 0.935, 1.722], [5.951, 4.13, 6.248], [4.31, 2.327, 4.792], [3.75, 1.952, 1.669], [1.27, 2.073, 2.598], [9.133, 4.003, 8.99], [4.965, 3.288, 10.836], [10.536, 3.152, 0.388], [5.155, 10.177, 3.641], [1.142, 3.771, 9.023], [0.388, 1.695, 5.388], [4.83, 5.278, 4.216], [6.322, 2.35, 8.504], [1.384, 1.397, 10.727], [2.921, 0.416, 3.525], [10.085, 7.943, 2.23], [7.002, 8.89, 7.309], [0.888, 8.7, 7.005], [7.966, 9.153, 4.737], [1.876, 0.024, 7.788], [2.343, 6.67, 8.306], [2.461, 2.474, 6.738]]}}, "structure_relaxed_by_dft": {"cubic_cell_side_angstrom": 11.021, "positions_angstrom": {"Al": [[4.4, 3.698, 1.451], [0.828, 7.954, 5.394], [3.974, 7.36, 8.099], [5.684, 5.843, 5.644], [9.436, 4.705, 7.309], [3.426, 10.292, 7.295]], "Hf": [[5.906, 6.638, 0.239], [6.165, 3.455, 4.335], [2.894, 5.709, 3.626], [8.409, 1.996, 8.531], [7.601, 10.896, 0.646], [4.434, 2.55, 7.061], [10.577, 4.92, 10.15], [5.198, 1.421, 10.158], [3.088, 9.434, 3.873], [3.694, 9.219, 10.67], [7.921, 9.443, 8.955], [4.993, 1.053, 2.991], [2.157, 2.122, 4.539], [8.322, 7.73, 6.288], [8.849, 7.415, 0.708], [0.786, 3.946, 1.901], [0.543, 7.692, 8.697], [2.199, 0.598, 1.376], [9.637, 2.665, 4.922], [1.624, 1.807, 8.724], [10.346, 1.026, 0.031]], "La": [[3.156, 4.783, 10.012], [9.758, 10.177, 3.205], [1.649, 4.839, 6.782], [9.589, 5.83, 3.686], [10.649, 10.774, 6.864], [6.82, 10.858, 5.836], [8.042, 3.525, 1.218], [6.245, 8.131, 3.217], [6.429, 4.91, 8.525], [1.132, 7.749, 1.366]], "O": [[2.738, 9.61, 1.561], [10.511, 1.326, 8.822], [7.878, 9.298, 1.783], [9.526, 5.428, 0.968], [1.213, 5.294, 0.216], [9.207, 10.331, 10.416], [8.678, 2.947, 6.737], [2.819, 4.257, 2.103], [3.925, 9.09, 8.551], [5.142, 8.456, 0.758], [3.37, 9.417, 5.785], [7.112, 6.634, 4.947], [4.99, 6.777, 6.853], [9.124, 0.659, 5.003], [10.129, 7.482, 5.319], [4.708, 0.49, 7.042], [7.517, 7.923, 10.256], [3.543, 7.595, 3.164], [10.433, 7.184, 10.409], [2.081, 4.068, 4.575], [6.502, 10.73, 9.88], [8.229, 1.811, 10.542], [8.34, 0.149, 7.714], [3.618, 2.015, 8.994], [5.816, 3.334, 2.4], [3.707, 0.128, 10.747], [8.154, 5.915, 7.226], [1.032, 9.167, 4.095], [5.997, 0.908, 1.186], [4.564, 5.499, 1.041], [3.99, 4.354, 7.899], [1.84, 8.415, 10.226], [0.286, 10.766, 1.334], [6.601, 1.487, 4.17], [9.555, 8.618, 7.966], [10.764, 5.848, 8.18], [10.392, 4.49, 5.813], [1.961, 6.636, 5.236], [7.116, 5.116, 10.656], [10.301, 3.624, 3.187], [0.896, 5.855, 2.824], [8.058, 3.874, 4.035], [7.321, 6.621, 1.828], [4.784, 6.638, 9.541], [8.987, 0.929, 1.715], [5.946, 4.112, 6.245], [4.301, 2.325, 4.794], [3.743, 1.966, 1.654], [1.277, 2.082, 2.578], [9.101, 3.98, 8.967], [4.994, 3.297, 10.805], [10.506, 3.136, 0.377], [5.154, 10.16, 3.643], [1.108, 3.768, 9.006], [0.388, 1.666, 5.356], [4.833, 5.265, 4.215], [6.304, 2.344, 8.474], [1.378, 1.406, 10.701], [2.926, 0.425, 3.5], [10.046, 7.924, 2.235], [6.973, 8.851, 7.295], [0.888, 8.686, 6.986], [7.955, 9.128, 4.744], [1.867, 0.024, 7.776], [2.331, 6.655, 8.297], [2.43, 2.464, 6.722]]}}, "run_times": ["melt and quench on the learned potential PET-MAD-S 1.6 (with VASP's single points, to correct its pressure), 6 runs (98 to 103 atoms): 3,618 to 9,944 s each on 4 vCPUs (AMD EPYC, Intel Xeon).", "r²SCAN+rVV10 relaxation in VASP, 6 runs (98 to 103 atoms): 651 to 1,550 s each on 16 vCPUs (AMD EPYC).", "r²SCAN response to a field in VASP, 4 runs (98 to 103 atoms): 1,856 to 2,552 s each on 16 vCPUs (AMD EPYC).", "r²SCAN+rVV10 force constants in VASP, 4 runs (98 to 103 atoms): 1,028 to 1,394 s each on 16 vCPUs (AMD EPYC).", "r²SCAN+rVV10 elastic constants in VASP, 6 runs (98 to 103 atoms): 1,202 to 4,630 s each on 16 vCPUs (AMD EPYC, Intel Xeon).", "HSE06 levels in VASP, 4 runs (98 to 103 atoms): 217 to 456 s each on 16 vCPUs (AMD EPYC, Intel Xeon).", "r²SCAN optical spectrum in VASP, 4 runs (98 to 103 atoms): 873 to 1,263 s each on 16 vCPUs (AMD EPYC)."]}